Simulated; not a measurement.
{"formula": "BaZr(AsO4)2", "space_group": "C2/m", "property": "band gap", "method": {"name": "HSE06, without phonons or spin–orbit coupling, but for the values that name the coupling", "program": "dft"}, "notes": ["Coordinates of k are in the reciprocal axes of the conventional cell."], "structure": {"cell": {"a": 8.633, "b": 5.59, "c": 7.992, "beta": 93.53}, "sites": [["Ba", "2a", 0, 0, 0], ["Zr", "2c", 0, 0, 0.5], ["As", "4i", 0.3689, 0, 0.7183], ["O", "4i", 0.233, 0, 0.5587], ["O", "4i", 0.3069, 0, 0.9104], ["O", "8j", 0.0199, 0.2527, 0.3067]], "relaxed_in": "r²SCAN", "starting_structure": "a calculated one from the Materials Project"}, "values": {"band_gap_eV": 5.73, "gap_type": "direct", "valence_top_at": "zone-boundary point k = (1, 0, 0)", "conduction_bottom_at": "zone-boundary point k = (1, 0, 0)", "least_direct_gap_eV": 5.73, "band_gap_with_spin_orbit_eV": 5.73}, "ground_state": {"method": "r²SCAN", "program": "dft", "energy_above_hull_meV_per_atom": 0, "band_gap_eV": 4.51, "magnetic_order": "none"}, "notes_on_the_results": {"notes": ["Spin–orbit coupling doesn't change the gap in r²SCAN on this structure, and so is taken not to change HSE06's."], "on_the_method": {"known_error": "In our tests on crystals other than halides to which it gave 4 to 6 eV, HSE06 missed 14 measured band gaps by 0.4 eV on average, nearly always too narrow, and 28 edges of absorption by as much, either way."}}, "run_times": {"this_property": ["HSE06 single point with band energies (12 atoms, 30 k-points, bands at 7 k-points): 17 s on 16 vCPUs (AMD EPYC).", "r²SCAN+SOC single point with band energies (12 atoms, 48 k-points, with a search for the band edges over many further k-points): 10 s on 16 vCPUs (AMD EPYC).", "Together these used 7.2 vCPU-minutes.", "Of these, the runs added for a study of the band edges with spin–orbit coupling (methods run: r²SCAN+SOC) used 2.7 vCPU-minutes.", "A calculation may also rest on runs that weren't added for it."]}}